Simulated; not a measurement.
{"formula": "CaLaAuSe3", "space_group": "P2_1/m", "property": "Mössbauer parameters", "of": {"nucleus": "197Au"}, "method": {"name": "r²SCAN+rVV10", "program": "dft", "known_error": "Those of linear gold(I) were 11 to 38% too small, and those of square-planar gold(III) up to 1.9 mm/s off, most of all where the measured one is near zero."}, "notes": ["Spin–orbit coupling is left out, which can move the gradients at and beside Au. In our tests it moved some heavy elements' by next to nothing, and Bi's in Bi₂Se₃ by over half."], "caution": "The crystal's structure or ground state is in some doubt; see the notes after the results.", "values": {"sites": {"Au": {"isomer_shift_mm_per_s": null, "quadrupole_splitting_mm_per_s": 2.46, "Vzz_1e21_V_per_m2": 23.1, "asymmetry": 0.14, "Vzz_axis": "at 74° to its shortest bond (to Se)"}}}, "structure": {"cell": {"a": 7.907, "b": 4.137, "c": 9.89, "beta": 103.64}, "sites": [["Ca", "2e", 0.2635, 0.25, 0.2974], ["La", "2e", 0.7052, 0.25, 0.1655], ["Au", "2e", 0.1193, 0.25, 0.5731], ["Se", "2e", 0.0202, 0.25, 0.8109], ["Se", "2e", 0.5766, 0.25, 0.8542], ["Se", "2e", 0.6867, 0.25, 0.468]], "relaxed_in": "r²SCAN+rVV10", "starting_structure": "a calculated one from the Open Quantum Materials Database"}, "ground_state": {"method": "r²SCAN+rVV10", "program": "dft", "energy_above_hull_meV_per_atom": 136, "magnetic_order": "none"}, "notes_on_the_results": {"notes": ["The parameters are for atoms at rest. Velocities are for the γ ray of 77.3 keV. The splitting has the sign of eQVzz, for the ground level's tabulated quadrupole moment Q of +547 mb (Stone, IAEA, INDC(NDS)-0833, 2021).", "At Au the isomer shift comes out as −0.64 mm/s.", "By Löwdin's projections in the DFT code, Au's d orbitals hold 9.72 electrons, and dxy + dx²−y² − (dxz + dyz)/2 − dz² is −0.02, with z along the axis of Vzz. These counts move charge from anions to cations, so they compare only between sites with like neighbours, and to about 0.03 electron. A positive imbalance makes Vzz more positive, but uneven p orbitals, which aren't counted, often outweigh it.", "The isomer shift is against a source in Pt, from the density at the nucleus by a straight line that is fitted to the measured shifts of 12 sites. It misses those by nearly a fifth of their range, so the shift isn't given as a value.", "The remaining notes are on the crystal's structure and ground state.", "In r²SCAN+rVV10, a gap as narrow as this crystal's is often half the real one, or less."]}, "run_times": {"this_property": ["r²SCAN+rVV10 single point with electric field gradients (12 atoms, 600 k-points): 29 s on 16 vCPUs (Intel Xeon).", "r²SCAN+rVV10 single point with electric field gradients on a coarser k-mesh as a check (12 atoms, 280 k-points): 43 s on 4 vCPUs (Intel Xeon).", "r²SCAN+rVV10 single point (12 atoms, 280 k-points): 26 s on 16 vCPUs (AMD EPYC).", "Together these used 18 vCPU-minutes."]}}